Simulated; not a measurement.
{"formula": "Ba4Pd2O", "space_group": "I4/mmm", "property": "electric field gradients and quadrupole couplings", "method": {"name": "r²SCAN", "program": "dft", "known_error": "In our tests on 74 crystals, 83 quadrupole couplings of various elements lay typically 10% from the measured ones, and within 25% four times in five, though small ones can be far off."}, "notes": ["The gradients are for atoms at rest. Vzz is the tensor's principal value of largest size. A coupling is the size of eQVzz/h, for the isotope's tabulated quadrupole moment Q (Stone, IAEA, INDC(NDS)-0833, 2021). A site's number counts its element's sites in the structure's order."], "caution": "Some of these results are doubtful; see the notes after them.", "values": {"sites": {"Ba1": {"Vzz_1e21_V_per_m2": -25.5, "asymmetry": 0.04, "isotope": "137Ba", "quadrupole_coupling_size_MHz": 146, "highest_NQR_line_MHz": 72.9}, "Ba2": {"Vzz_1e21_V_per_m2": -7.1, "asymmetry": 0.0, "isotope": "137Ba", "quadrupole_coupling_size_MHz": 40.5, "highest_NQR_line_MHz": 20.3}, "Pd": {"Vzz_1e21_V_per_m2": null}, "O": {"Vzz_1e21_V_per_m2": 4.32, "asymmetry": 0.0, "Vzz_axis": "along c", "isotope": "17O", "quadrupole_coupling_size_MHz": 2.67, "highest_NQR_line_MHz": 0.802}}}, "structure": {"cell": {"a": 5.21, "c": 16.55}, "sites": [["Ba", "4c", 0, 0.5, 0], ["Ba", "4e", 0, 0, 0.1783], ["Pd", "4e", 0, 0, 0.3676], ["O", "2a", 0, 0, 0]], "relaxed_in": "r²SCAN", "starting_structure": "a calculated one from the Alexandria database"}, "ground_state": {"method": "r²SCAN", "program": "dft", "energy_above_hull_meV_per_atom": 79, "magnetic_order": "none"}, "notes_on_the_results": {"notes": ["In 10²¹ V/m², Vzz comes out as +3.74 (asymmetry 0.00) at Pd. That isn't given as a value, since it's what is left of large parts that cancel, on which our codes have disagreed.", "By Löwdin's projections, O's p orbital along the axis of Vzz holds 1.62 electrons, and the two across it 1.69 each on average. These counts move charge from anions to cations, so they compare only between sites with like neighbours, and to about 0.03 electron. In our tests an imbalance of under 0.2 electron followed the gradient poorly.", "At Ba1 and Ba2, a coarser mesh of k-points may change the gradient by up to a quarter, or by 0.04 × 10²¹ V/m² where it is small."]}, "run_times": {"this_property": ["r²SCAN single point with electric field gradients (7 atoms, 1,944 k-points): 12 s on 16 vCPUs (AMD EPYC).", "r²SCAN single point with electric field gradients (7 atoms, 864 k-points): 19 s on 4 vCPUs (AMD EPYC).", "r²SCAN single point (7 atoms, 392 k-points): 12 s on 4 vCPUs (AMD EPYC).", "Together these used 5.3 vCPU-minutes."]}}